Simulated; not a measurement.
{"formula": "Zr4Co4Ge7", "space_group": "I4/mmm", "property": "relaxed structure and formation energy", "method": {"name": "r²SCAN", "program": "dft", "known_error": "On magnetic metals in our tests, it missed measured formation enthalpies by 0.08 eV per atom and volumes by 2% on average. Its competing phases and elements may have used one too. Put on one zero, their energies agreed within 0.13 meV per atom in nine of ten, but about one magnetic run in fifty ended in another state."}, "notes": ["A learned potential took the relaxation's first steps, and DFT finished it. No distortion of lower symmetry was looked for, except any that an order of spins or orbitals brings, so the crystal may be unstable against one.", "The hull is built from a list of measured and predicted phases of these elements, in the same method. Most of those were relaxed by a learned potential and then loosely by DFT, which in a few left the potential's cell as it was.", "In our tests the cohesive energies of 22 transition metals missed by 0.4 eV per atom on average, and a compound carries its elements' errors in proportion.", "The states at the Fermi level are averaged over about 0.1 eV.", "A label such as Zr1 counts that element's sites, in the structure's order.", "The formation energy is relative to ω-Zr (lower in r²SCAN than its usual form), ferromagnetic fcc Co (lower in r²SCAN than its usual form) and diamond Ge.", "Our list of phases has no other structure of this formula, so none was compared.", "r²SCAN puts the magnetic metals Cr, Fe and Co too low in energy beside many of their compounds, so one that has been made can seem unstable, most of all where that element is among its competing phases. In our tests, the formation energies of CoSb, Co₂P, Zr₂Co, HfCo₂, FeGe, FeSi and Cr₃Si lay about 0.1 to 0.2 eV per atom above measured ones, but those of Pt's alloys with Cr or Fe (CrPt₃, FePt, FePt₃ and Fe₃Pt) lay about as far below."], "caution": "Some of these results are doubtful; see the notes after them.", "structure": {"cell": {"a": 13.169, "c": 5.237}, "sites": [["Zr", "8h", 0.361, 0.361, 0], ["Zr", "8i", 0.1967, 0, 0], ["Co", "16k", 0.1477, 0.6477, 0.25], ["Ge", "4e", 0, 0, 0.2503], ["Ge", "8h", 0.2082, 0.2082, 0], ["Ge", "8i", 0.4065, 0, 0], ["Ge", "8j", 0.2069, 0.5, 0]], "relaxed_in": "r²SCAN", "before_relaxation": {"source": "a calculated one from the Materials Project", "space_group": "I4/mmm", "cell": {"a": 13.174, "c": 5.205}, "sites": [["Zr", "8h", 0.361, 0.361, 0], ["Zr", "8i", 0.1964, 0, 0], ["Co", "16k", 0.1481, 0.6481, 0.25], ["Ge", "4e", 0, 0, 0.2506], ["Ge", "8h", 0.2083, 0.2083, 0], ["Ge", "8i", 0.4062, 0, 0], ["Ge", "8j", 0.2062, 0.5, 0]]}}, "values": {"formation_energy_eV_per_atom": -0.562, "energy_above_hull_meV_per_atom": 0, "cohesive_energy_eV_per_atom": 5.15, "band_gap_eV": 0.0, "states_at_fermi_level_per_eV_per_atom": 0.44, "unenhanced_sommerfeld_coefficient_mJ_per_K2_per_mol_of_atoms": 1.03, "density_g_per_cm3": 8.11, "volume_Å3_per_atom": 15.14, "magnetic_order": "antiferromagnetic", "kind_of_order_is_decided_in_this_method": true, "net_moment_μB_per_formula_unit": 0.0, "dimensions_of_bonding": 3, "is_polar": false, "nearest_neighbours_Å": {"Co–Ge": 2.44, "Ge–Ge": 2.46, "Zr–Ge": 2.73}, "neighbours": {"Zr1 and Zr2": "7 Ge at 2.73 to 2.92 Å, 4 Co at 3.10 to 3.11 Å and 6 Zr at 3.28 to 3.66 Å", "Co": "6 Ge (2 at 2.44, 2 at 2.45 and 2 at 2.47 Å), 2 Co at 2.62 Å and 4 Zr (2 at 3.10 and 2 at 3.11 Å) [distorted icosahedron]", "Ge1": "2 Ge at 2.62 Å (180° apart) and 8 Zr at 2.90 Å", "Ge2": "4 Co at 2.44 Å and 5 Zr (2 at 2.75, 1 at 2.84 and 2 at 2.92 Å)", "Ge3": "4 Co at 2.45 Å, 1 Ge at 2.46 Å and 1 Zr at 2.76 Å", "Ge4": "4 Co at 2.47 Å and 4 Zr (2 at 2.73 and 2 at 2.91 Å)"}, "lowest_mixture_of_other_formulas": [{"formula": "Zr4Co7Ge6", "space_group": "Im-3m", "share_of_atoms": 0.648, "formation_energy_eV_per_atom": -0.535, "structure_is_from": "the Materials Project"}, {"formula": "ZrGe2", "space_group": "Cmcm", "share_of_atoms": 0.343, "formation_energy_eV_per_atom": -0.625, "structure_is_from": "the Materials Project"}, {"formula": "Ge", "share_of_atoms": 0.009}], "energy_above_that_mixture_meV_per_atom": -1}, "notes_on_the_results": {"notes": ["The relaxed crystal is itself among the listed phases, one from the Materials Project, and the Materials Project or the COD lists a sample in its space group.", "DFT often gives a metal weak moments that the real one lacks, so this one's may not be real."]}, "run_times": {"relaxation_and_ground_state": ["The learned potential PET-OMat, first guess at the structure, which DFT may not use (30 atoms): 11 s on 4 vCPUs (Intel Xeon).", "r²SCAN single point, 4 runs (30 atoms): from 31 s (81 k-points, light settings) to 62 s (24 k-points, spin-polarised) on 4 vCPUs (AMD EPYC), summing to 2.7 min.", "r²SCAN single point, 24 runs: from 26 s (30 atoms, 192 k-points) to 3.7 min (30 atoms, 81 k-points, spin-polarised, light settings) on 16 vCPUs, summing to 42 min.", "r²SCAN relaxation, 3 runs (30 atoms, 81 k-points, 5 steps): from 18 s to 72 s (spin-polarised) on 16 vCPUs (AMD EPYC), summing to 1.9 min.", "r²SCAN single point, 2 runs (30 atoms, 81 k-points, spin-polarised, light settings): 4.0 to 5.8 min each on 32 vCPUs (AMD EPYC).", "r²SCAN single point, 4 runs (30 atoms, 81 k-points, spin-polarised, light settings): 7.7 to 17 min each on 16 vCPUs (AMD EPYC), summing to 48 min.", "r²SCAN single point with band energies (30 atoms, 192 k-points, bands at 121 k-points, spin-polarised): 2.1 min on 16 vCPUs (AMD EPYC).", "Together these used 30 vCPU-hours."]}}